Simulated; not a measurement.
{"formula": "YFeF6", "space_group": "R-3", "property": "magnetocrystalline anisotropy and orbital moments", "method": {"name": "r²SCAN with spin–orbit coupling, in the projected form, by second variation", "program": "dft", "known_error": "On insulators with first-row d³ or high-spin d⁵ ions in our tests, it missed the measured anisotropy by up to 0.35 meV per magnetic atom. On eight of those in the DFT code, second variation missed by up to 0.13 meV, which was half of that crystal's measured value, and gave the wrong sign for one with a tiny anisotropy. r²SCAN has no unique form for spins that can tilt. On 60 random magnets with small cells, in the DFT code but with older PAW data and coarser k-meshes, the spin–orbit part in its multicollinear form, which we trust less, differed from the projected form's by a median of 21%, and had the other sign for 6. In the projected form, second variation came within 10% of self-consistent runs for 56 of the 58 of those that had both."}, "notes": ["The anisotropy is for 0 K, and includes the dipolar energy. We haven't tested the orbital moments against measurements.", "The remaining notes are on the crystal's structure and ground state.", "In our tests on five chlorides and bromides, the gap in r²SCAN with a U was up to 1.5 eV too narrow. We have tested no fluoride, whose gap may be several eV too narrow.", "r²SCAN+U can choose the wrong magnetic order, or give one to a crystal that really has none."], "caution": "Some of these results are doubtful; see the notes after them.", "values": {"anisotropy_constant_MJ_per_m3": -0.088, "anisotropy_energy_meV_per_magnetic_atom": -0.069, "easy_plane_at_right_angles_to": "c", "direction_is_clear_of_the_known_error": false, "orbital_moments_μB": {"spins along c": {"Fe": 0.01}, "spins along a": {"Fe": 0.01}}}, "structure": {"cell": {"a": 5.543, "c": 14.29}, "sites": [["Y", "3a", 0, 0, 0], ["Fe", "3b", 0, 0, 0.5], ["F", "18f", 0.0215, 0.4204, 0.2452]], "relaxed_in": "r²SCAN+U (U = 2.5 eV on Fe)", "starting_structure": "a calculated one, made by putting other elements into a structure from the Materials Project or the Crystallography Open Database and relaxing it with the learned potential PET-OMat"}, "ground_state": {"method": "r²SCAN+U", "program": "dft", "energy_above_hull_meV_per_atom": 57, "magnetic_order": "antiferromagnetic"}, "notes_on_the_results": {"notes": ["In the calculated order, spins are parallel out to 5.54 Å, and opposed in all of the Fe–Fe pairs at 5.74 Å and in all at 7.98 Å. The real crystal's pattern can be another.", "Spin–orbit coupling is added to the collinear state by second variation. In r²SCAN the spin moments within atomic spheres are Fe ±4.06, F ±0.09 μB. This calculation leaves out the U, so its moments and gap differ from the ground state's. Without spin–orbit coupling, and on a rough k-mesh, the gap is about 3.1 eV.", "The spins come out lying in the plane at right angles to c. Along c they cost 0.069 meV per magnetic atom more, so K = −0.088 MJ/m³. In our tests on insulators semilocal functionals have missed by as much as this K, so which direction is easiest is in some doubt.", "In meV per magnetic atom, the energy along a less that along c is made of −0.009 from spin–orbit coupling in second variation and −0.060 from the dipolar fields between the atoms (without a sample's shape). Half the change in each element's spin–orbit energy is Y −0.003, Fe −0.005, F −0.002. That splits what two elements cause together equally between them, and would add up to the first part if second order were exact.", "Orbital moments are means over a site's atoms, projected on orthogonalised (Löwdin) atomic orbitals, in second variation, and positive where parallel to the atom's spin.", "The dipolar part is summed over the spin density of the run without spin–orbit coupling. It leaves out each atom's field on itself, taking an atom to be all the points that lie nearest to it.", "In its projected form, r²SCAN sees the spin density only along the direction that is being tested, so a tilt of the spins away from that direction has no exchange field.", "The finest k-mesh has 256 points, with a smearing of 0.05 eV. The directions are compared by their free energies at that smearing. The PAW data and the cutoff, of 627 eV, are the defaults of the DFT code."]}, "run_times": {"this_property": ["r²SCAN single point (16 atoms, 32 k-points, spin-polarised): 12 s on 4 vCPUs (Intel Xeon).", "NumPy and SciPy, dipolar sum over the spin density: 16 s on 4 vCPUs (Intel Xeon).", "r²SCAN single point with force-theorem magnetic anisotropy, continued from the converged state, 2 runs (16 atoms, 32 k-points, spin-polarised): 39 s and 87 s (256-point k-mesh for the non-self-consistent bands) on 4 vCPUs (Intel Xeon).", "Together these used 10 vCPU-minutes."]}}